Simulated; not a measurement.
{"formula": "MgCu2Au8", "space_group": "C2/m", "property": "optical response and colour of a metal", "method": {"name": "r²SCAN", "program": "dft", "known_error": "In our tests on 21 metals, its reflectance near 633 nm missed the measured one by 4 percentage points in the median, but by 19 to 28 in copper, TiN and AuAl₂, and in an earlier test by 38 in VN."}, "notes": ["The spectrum is that of independent particles, without local fields or spin–orbit coupling. The free electrons' damping isn't calculated, but taken as 0.1 eV. The transitions between bands are smeared by 0.1 eV, and their lifetimes, which would smooth peaks and dips, are left out.", "A reflectance is a flat surface's at normal incidence, and the colour is that of its mirror reflection in daylight. They and ε are means over polarisations. The film is free-standing and has that mean ε, and the sunlight is AM1.5G. The sphere is far smaller than the wavelength, and a value for a range is a mean over photon energy.", "r²SCAN puts the filled d bands of Au too high, so any transitions from them begin too low, in a true metal by some tenths of an eV.", "The lowest plasmon is taken as the first energy at which ε₁ rises through zero with an ε₂ under 2, or under 5 if that zero is sharp."], "values": {"unscreened_plasma_energy_of_free_electrons_eV": 7.25, "least_unscreened_plasma_energy_over_polarisations_eV": 6.97, "polarisation_of_plasmon_and_onset": "none, as they are those of the mean ε", "lowest_plasmon_eV": null, "interband_onset_eV": null, "reflectance_percent": {"450 nm": 50, "550 nm": 64, "633 nm": 77, "650 nm": 80}, "permittivity_at_633_nm": {"ε1": -12, "ε2": 6.4}, "interband_ε2": {"0.5 eV": 79, "0.75 eV": 53, "1 eV": 23, "1.25 eV": 11, "1.5 eV": 6.7, "2 eV": 5.9, "3 eV": 7.3, "5 eV": 4.8}, "plasmonic_quality_−ε1/ε2_at_633_nm": 1.8, "colour_CIELAB": {"L*": 85, "a*": 4, "b*": 14, "C*": 15}, "sunlight_absorbed_by_an_opaque_piece_percent": 22, "daylight_through_a_10_nm_film_percent": 45, "width_of_hyperbolic_range_eV": 0.0, "absorption_of_a_small_sphere_in_water_um2_per_um3": {"400 to 700 nm": 30, "700 to 1350 nm": 1.6}, "mean_interband_ε2_from_800_to_2500_nm": 31}, "structure": {"cell": {"a": 14.272, "b": 4.101, "c": 6.516, "beta": 108.7}, "sites": [["Mg", "2a", 0, 0, 0], ["Cu", "4i", 0.2757, 0, 0.3622], ["Au", "4i", 0.1026, 0, 0.461], ["Au", "4i", 0.1809, 0, 0.9247], ["Au", "4i", 0.3552, 0, 0.7958], ["Au", "4i", 0.4539, 0, 0.271]], "relaxed_in": "r²SCAN", "starting_structure": "a calculated one from the Alexandria database"}, "ground_state": {"method": "r²SCAN", "program": "dft", "energy_above_hull_meV_per_atom": 13, "magnetic_order": "none"}, "notes_on_the_results": {"notes": ["The free electrons' plasma energy is 7.25 eV (7.6 along b, 7.1 at 31° from c and 7.0 at 50° from a). The mean ε₁ first rises through zero at 5.85 eV, but with an ε₂ of 4.2 that is too damped to count as a plasmon. With such a loss a zero counts only if its width is under a fifth of its energy, and this one's width is more than that energy. The mean ε has no plasmon up to 23 eV.", "Up to 8 eV, the mean ε₂ of the transitions between bands has a local peak of 7.9 at 3.4 eV. It is already over 1 at 0.3 eV, the lowest energy that is looked at, so no onset is given.", "At 633 nm, depending on the polarisation, the reflectance runs from 76 to 79%, a contrast of 3 points.", "The absorption of a small sphere of it in water has no strong, clear peak between 0.5 and 5 eV, but rises to 83 μm² per μm³ by 5 eV. The sphere's plasmon needs ε₁ near −3.5 and a small ε₂.", "From 5.76 eV to 5.99 eV, ε₁ is negative for one polarisation and positive for another. But to count as hyperbolic it has to be larger in size than ε₂ in both, and no such range is 0.05 eV wide. Within that stretch it comes nearest at 5.83 eV, where ε is −0.07 + 4.2i along b and 0.08 + 4.2i at 53° from a."]}, "run_times": {"this_property": ["r²SCAN single point with independent-particle optics (11 atoms, 384 k-points, 157 bands, k·p interpolation between the k-points): 61 s on 16 vCPUs (AMD EPYC)."]}}